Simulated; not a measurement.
{"formula": "V6RhGe", "space_group": "Pm-3", "property": "Bader charges", "method": {"name": "r²SCAN, with Bader's analysis of the density", "program": "our DFT code", "known_error": "In our tests on over 100 crystals, our DFT code's and VASP's mean charges of an element differed by 0.01 e in the median, and by about 0.3 e at most, in perchlorates, where our DFT code's match a calculation with all the electrons."}, "notes": ["A Bader charge is not an oxidation state: in a salt it's usually smaller, and in an alloy it also counts how the atoms share the space.", "Our own script averages the atoms' charges, and gives any maximum of the density on a bond between two like atoms of a non-metal or metalloid to those atoms.", "Electrons between the atoms, as in an electride, count as an atom's unless the density has a maximum there."], "structure": {"cell": {"a": 4.742}, "sites": [["V", "6f", 0.248, 0, 0.5], ["Rh", "1a", 0, 0, 0], ["Ge", "1b", 0.5, 0.5, 0.5]], "relaxed_in": "r²SCAN", "starting_structure": "a calculated one, made by putting other elements into a structure from the Materials Project or the Crystallography Open Database and relaxing it with the learned potential PET-OMat"}, "values": {"mean_charges_e": {"V": 0.57, "Rh": -2.02, "Ge": -1.4}, "mean_basin_volumes_Å3": {"V": 11.3, "Rh": 20.3, "Ge": 18.4}}, "ground_state": {"method": "r²SCAN", "program": "our DFT code", "energy_above_hull_meV_per_atom": 27, "magnetic_order": "none"}, "run_times": {"this_property": ["Our DFT code, r²SCAN single point with Bader charges (8 atoms, 864 k-points): 18 s on 4 vCPUs (AMD EPYC)."]}}